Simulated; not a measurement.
{"formula": "CuAlSnS4", "space_group": "Imma", "property": "shifts of the vibrations at Γ with pressure", "method": {"name": "harmonic modes at Γ, from force constants by perturbation theory in r²SCAN, in cells with 2% less and more volume, with the shape and atoms relaxed", "program": "The DFT code, with our own scripts for the modes and their slopes", "known_error": "In our tests on 14 insulators without moments, half of 62 measured slopes, all under 10 cm⁻¹ per GPa, were met within 0.4, and nine in ten within 1.1."}, "notes": ["A Grüneisen parameter is −d ln ν/d ln V, and a slope is that times the frequency over the bulk modulus, both at zero pressure and 0 K.", "In our tests, two codes' Grüneisen parameters differed by up to 0.15 for lines above 170 cm⁻¹, and mostly by up to 0.4 for those from 90 to 150, and none under 90 was compared. For a line near 90 cm⁻¹ that pressure softens fast, they were −5.9 and −4.4.", "Polar modes are taken at their transverse frequencies.", "The values leave out spin–orbit coupling.", "The remaining notes are on the crystal's structure and ground state.", "r²SCAN puts Cu's and Ag's filled d levels too high, so such a compound's gap is typically 0.6 to 1.1 eV too narrow, and can close."], "values": {"highest_mode_slope_cm-1_per_GPa": 6.7, "highest_mode_gruneisen_parameter": 1.49, "least_gruneisen_parameter_of_modes_from_50_cm-1": -0.2, "modes": [{"frequency_cm-1": 78, "symmetry": "Au", "allowed_in": "neither Raman nor infrared", "gruneisen_parameter": -0.2, "slope_cm-1_per_GPa": -0.2, "kinetic_energy_and_motion": "Sn 82%, S 15%"}, {"frequency_cm-1": 81, "symmetry": "B2u", "allowed_in": "infrared", "gruneisen_parameter": -0.1, "slope_cm-1_per_GPa": -0.1, "kinetic_energy_and_motion": "Sn 72%, S 18%"}, {"frequency_cm-1": 95, "symmetry": "B2u", "allowed_in": "infrared", "gruneisen_parameter": 1.4, "slope_cm-1_per_GPa": 1.6, "kinetic_energy_and_motion": "Cu 52%, Sn 38%"}, {"frequency_cm-1": 103, "symmetry": "B1u", "allowed_in": "infrared", "gruneisen_parameter": 1.5, "slope_cm-1_per_GPa": 1.7, "kinetic_energy_and_motion": "Cu 60%, Sn 25%"}, {"frequency_cm-1": 106, "symmetry": "B3u", "allowed_in": "infrared", "gruneisen_parameter": 0.6, "slope_cm-1_per_GPa": 0.7, "kinetic_energy_and_motion": "Cu 39%, Sn 24%, S 20%"}, {"frequency_cm-1": 107, "symmetry": "B2g", "allowed_in": "Raman", "gruneisen_parameter": 1.8, "slope_cm-1_per_GPa": 2.2, "kinetic_energy_and_motion": "Cu 95%"}, {"frequency_cm-1": 108, "symmetry": "B3g", "allowed_in": "Raman", "gruneisen_parameter": 2.5, "slope_cm-1_per_GPa": 3.0, "kinetic_energy_and_motion": "Cu 91%"}, {"frequency_cm-1": 108, "symmetry": "Ag", "allowed_in": "Raman", "gruneisen_parameter": 2.1, "slope_cm-1_per_GPa": 2.6, "kinetic_energy_and_motion": "Cu 93%"}, {"frequency_cm-1": 118, "symmetry": "B3u", "allowed_in": "infrared", "gruneisen_parameter": 0.8, "slope_cm-1_per_GPa": 1.0, "kinetic_energy_and_motion": "S 34%, Cu 32%, Al 29%"}, {"frequency_cm-1": 138, "symmetry": "B1u", "allowed_in": "infrared", "gruneisen_parameter": 0.8, "slope_cm-1_per_GPa": 1.2, "kinetic_energy_and_motion": "Sn 66%, Al 19%"}, {"frequency_cm-1": 177, "symmetry": "Au", "allowed_in": "neither Raman nor infrared", "gruneisen_parameter": 0.71, "slope_cm-1_per_GPa": 1.4, "kinetic_energy_and_motion": "Al 63%, S 29%"}, {"frequency_cm-1": 199, "symmetry": "B1g", "allowed_in": "Raman", "gruneisen_parameter": 1.42, "slope_cm-1_per_GPa": 3.2, "kinetic_energy_and_motion": "S 100%"}, {"frequency_cm-1": 199, "symmetry": "B2g", "allowed_in": "Raman", "gruneisen_parameter": 1.53, "slope_cm-1_per_GPa": 3.5, "kinetic_energy_and_motion": "S 98%"}, {"frequency_cm-1": 202, "symmetry": "B2u", "allowed_in": "infrared", "gruneisen_parameter": 2.71, "slope_cm-1_per_GPa": 6.3, "kinetic_energy_and_motion": "S 39%, Sn 27%, Cu 26%; stretches Cu–S"}, {"frequency_cm-1": 207, "symmetry": "B1u", "allowed_in": "infrared", "gruneisen_parameter": 1.91, "slope_cm-1_per_GPa": 4.5, "kinetic_energy_and_motion": "Sn 34%, S 32%, Cu 18%"}, {"frequency_cm-1": 211, "symmetry": "B3g", "allowed_in": "Raman", "gruneisen_parameter": 1.59, "slope_cm-1_per_GPa": 3.9, "kinetic_energy_and_motion": "S 97%"}, {"frequency_cm-1": 220, "symmetry": "Ag", "allowed_in": "Raman", "gruneisen_parameter": 1.43, "slope_cm-1_per_GPa": 3.6, "kinetic_energy_and_motion": "S 97%"}, {"frequency_cm-1": 228, "symmetry": "B3u", "allowed_in": "infrared", "gruneisen_parameter": 1.09, "slope_cm-1_per_GPa": 2.9, "kinetic_energy_and_motion": "S 60%, Al 16%, Sn 16%"}, {"frequency_cm-1": 233, "symmetry": "B1g", "allowed_in": "Raman", "gruneisen_parameter": 0.99, "slope_cm-1_per_GPa": 2.6, "kinetic_energy_and_motion": "S 100%"}, {"frequency_cm-1": 264, "symmetry": "B2u", "allowed_in": "infrared", "gruneisen_parameter": 1.33, "slope_cm-1_per_GPa": 4.0, "kinetic_energy_and_motion": "S 84%"}, {"frequency_cm-1": 264, "symmetry": "B3g", "allowed_in": "Raman", "gruneisen_parameter": 2.12, "slope_cm-1_per_GPa": 6.4, "kinetic_energy_and_motion": "S 94%; stretches Cu–S"}, {"frequency_cm-1": 275, "symmetry": "Au", "allowed_in": "neither Raman nor infrared", "gruneisen_parameter": 1.84, "slope_cm-1_per_GPa": 5.8, "kinetic_energy_and_motion": "S 68%, Al 26%; stretches Al–S"}, {"frequency_cm-1": 275, "symmetry": "B1u", "allowed_in": "infrared", "gruneisen_parameter": 1.2, "slope_cm-1_per_GPa": 3.8, "kinetic_energy_and_motion": "S 70%, Sn 16%"}, {"frequency_cm-1": 277, "symmetry": "Ag", "allowed_in": "Raman", "gruneisen_parameter": 1.53, "slope_cm-1_per_GPa": 4.9, "kinetic_energy_and_motion": "S 97%"}, {"frequency_cm-1": 279, "symmetry": "B2g", "allowed_in": "Raman", "gruneisen_parameter": 1.43, "slope_cm-1_per_GPa": 4.6, "kinetic_energy_and_motion": "S 97%"}, {"frequency_cm-1": 280, "symmetry": "B3u", "allowed_in": "infrared", "gruneisen_parameter": 1.72, "slope_cm-1_per_GPa": 5.5, "kinetic_energy_and_motion": "S 60%, Al 32%; stretches Al–S"}, {"frequency_cm-1": 289, "symmetry": "B2u", "allowed_in": "infrared", "gruneisen_parameter": 1.42, "slope_cm-1_per_GPa": 4.7, "kinetic_energy_and_motion": "S 73%, Al 19%"}, {"frequency_cm-1": 303, "symmetry": "B3u", "allowed_in": "infrared", "gruneisen_parameter": 2.07, "slope_cm-1_per_GPa": 7.2, "kinetic_energy_and_motion": "Al 61%, S 38%; stretches Al–S"}, {"frequency_cm-1": 316, "symmetry": "Au", "allowed_in": "neither Raman nor infrared", "gruneisen_parameter": 1.55, "slope_cm-1_per_GPa": 5.6, "kinetic_energy_and_motion": "S 88%; stretches Al–S"}, {"frequency_cm-1": 319, "symmetry": "B1u", "allowed_in": "infrared", "gruneisen_parameter": 1.41, "slope_cm-1_per_GPa": 5.2, "kinetic_energy_and_motion": "S 90%"}, {"frequency_cm-1": 326, "symmetry": "B2g", "allowed_in": "Raman", "gruneisen_parameter": 1.43, "slope_cm-1_per_GPa": 5.3, "kinetic_energy_and_motion": "S 99%"}, {"frequency_cm-1": 328, "symmetry": "Ag", "allowed_in": "Raman", "gruneisen_parameter": 1.48, "slope_cm-1_per_GPa": 5.6, "kinetic_energy_and_motion": "S 99%"}, {"frequency_cm-1": 332, "symmetry": "B1u", "allowed_in": "infrared", "gruneisen_parameter": 1.08, "slope_cm-1_per_GPa": 4.1, "kinetic_energy_and_motion": "Al 74%, S 21%; stretches Al–S"}, {"frequency_cm-1": 332, "symmetry": "B3g", "allowed_in": "Raman", "gruneisen_parameter": 1.42, "slope_cm-1_per_GPa": 5.4, "kinetic_energy_and_motion": "S 99%"}, {"frequency_cm-1": 369, "symmetry": "B3u", "allowed_in": "infrared", "gruneisen_parameter": 1.51, "slope_cm-1_per_GPa": 6.4, "kinetic_energy_and_motion": "S 50%, Al 36%; stretches Al–S"}, {"frequency_cm-1": 377, "symmetry": "B1u", "allowed_in": "infrared", "gruneisen_parameter": 1.54, "slope_cm-1_per_GPa": 6.7, "kinetic_energy_and_motion": "S 74%, Al 18%; stretches Cu–S and Al–S"}, {"frequency_cm-1": 381, "symmetry": "Ag", "allowed_in": "Raman", "gruneisen_parameter": 1.49, "slope_cm-1_per_GPa": 6.5, "kinetic_energy_and_motion": "S 100%; stretches Cu–S"}, {"frequency_cm-1": 388, "symmetry": "B1u", "allowed_in": "infrared", "gruneisen_parameter": 1.74, "slope_cm-1_per_GPa": 7.7, "kinetic_energy_and_motion": "S 49%, Al 45%; stretches Al–S"}, {"frequency_cm-1": 390, "symmetry": "B2u", "allowed_in": "infrared", "gruneisen_parameter": 1.49, "slope_cm-1_per_GPa": 6.7, "kinetic_energy_and_motion": "Al 55%, S 37%; stretches Al–S"}], "bulk_modulus_GPa": 87, "percent_change_of_axes_for_1_percent_of_volume": {"a": 0.35, "b": 0.33, "c": 0.32}}, "structure": {"cell": {"a": 7.151, "b": 7.288, "c": 10.189}, "sites": [["Cu", "4e", 0, 0.25, 0.6333], ["Al", "4c", 0.25, 0.25, 0.25], ["Sn", "4a", 0, 0, 0], ["S", "8h", 0, 0.0212, 0.2492], ["S", "8i", 0.2493, 0.25, 0.4903]], "relaxed_in": "r²SCAN", "starting_structure": "a calculated one from the Materials Project"}, "ground_state": {"method": "r²SCAN", "program": "dft", "energy_above_hull_meV_per_atom": 0, "magnetic_order": "none"}, "notes_on_the_results": {"notes": ["A separate calculation of its harmonic spectrum, by frozen waves, found no imaginary mode at its own wavevectors."]}, "run_times": {"this_property": ["r²SCAN relaxation in a fixed cell, 6 runs (14 atoms, 144 k-points): from 10 s (2 steps) to 17 s (4 steps) on 16 vCPUs (AMD EPYC), summing to 78 s.", "r²SCAN DFPT Γ-point phonons with their ground state, 3 runs (14 atoms, 108 k-points): 40 to 68 s each on 16 vCPUs (Intel Xeon), summing to 2.7 min.", "Together these used 64 vCPU-minutes."]}}